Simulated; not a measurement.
{"series": "N as an interstitial at the grain boundaries of IrAl (CsCl type)", "what_changes": "the boundary", "about": "These values are gathered from the members' own records, and the series may have further members that aren't given here. A pair of members is compared in the methods that have both. The methods disagree on it if two put it in opposite orders, each by more than any stated margin, and it's otherwise too close to tell if one is within that margin. Signs are counted likewise. A percentage is null where the mean size is within the margin. Agreement between methods doesn't show that they're right.", "quantities": [{"quantity": "segregation energy, in eV: the guest's lowest form at the boundary less its lowest in the bulk, so negative where it's bound", "methods_and_checks": ["r²SCAN relaxations, from a learned potential's search, with the other methods as single points on those structures, scaled to their own lattices. They're at 0 K, with one guest in a small periodic cell. A guest is kept to its named sort of site, in the bulk too, though it may prefer another. In our tests on 6 cases in conducting compounds, twice the area moved the lowest segregation energy by 0.03 eV on average (3% of the mean size, and at most 0.05 eV), and the change in the work of separation by 0.02 eV on average (2% of the mean size, and at most 0.03 eV). Harder searches on other potentials found a form over 0.05 eV lower, in the bulk or at the boundary, in 1 of 20 random cases, and on the faces in 1 of 20. The wider cells were of NiAl, RuAl and TiN, the searches were in those, ZrN and TaN, and neither had a silicide or an antisite. An added guest in a conducting compound has many forms. The perfect crystal's energy, from which a segregation energy counts, is corrected to a cell of 432 sites, by r²SCAN's change there, in every method. Too few measurements could be compared to pass or fail our segregation energies in conducting compounds. Against the only one, a loosely measured free energy in NiAl, r²SCAN bound the guest too strongly, by 438% of the measured size."], "members": [{"member": "Σ3 (112)[1-10] symmetric tilt boundary", "r²SCAN": -1.93, "PBEsol": -1.73, "RPBE": -1.59}, {"member": "Σ5 (310)[001] symmetric tilt boundary", "r²SCAN": -2.74, "PBEsol": -2.48, "RPBE": -2.3}, {"member": "Σ3 (111)[1-10] symmetric tilt boundary", "r²SCAN": -2.29, "PBEsol": -2.12, "RPBE": -1.99}], "agreement": {"margin": 0.05, "all methods": {"on_each_member's_sign": {"agree": 3, "disagree": 0}, "on_each_pair's_order": {"agree": 3, "disagree": 0}}, "PBEsol against r²SCAN": {"on_each_member's_sign": {"agree": 3, "disagree": 0}, "on_each_pair's_order": {"agree": 3, "disagree": 0}, "mean_difference": 0.21, "mean_absolute_difference_as_percent_of_the_mean_size": 9.1, "mean_absolute_difference_in_changes_between_members_as_percent_of_their_mean_size": 11.1}, "RPBE against r²SCAN": {"on_each_member's_sign": {"agree": 3, "disagree": 0}, "on_each_pair's_order": {"agree": 3, "disagree": 0}, "mean_difference": 0.36, "mean_absolute_difference_as_percent_of_the_mean_size": 15.5, "mean_absolute_difference_in_changes_between_members_as_percent_of_their_mean_size": 17.3}}}, {"quantity": "change in the ideal work of separation, in eV for each guest, when the boundary is parted into two free faces, with the guest in its lowest form on or just under either face", "methods_and_checks": ["r²SCAN relaxations, from a learned potential's search, with the other methods as single points on those structures, scaled to their own lattices. They're at 0 K, with one guest in a small periodic cell. A guest is kept to its named sort of site, in the bulk too, though it may prefer another. In our tests on 6 cases in conducting compounds, twice the area moved the lowest segregation energy by 0.03 eV on average (3% of the mean size, and at most 0.05 eV), and the change in the work of separation by 0.02 eV on average (2% of the mean size, and at most 0.03 eV). Harder searches on other potentials found a form over 0.05 eV lower, in the bulk or at the boundary, in 1 of 20 random cases, and on the faces in 1 of 20. The wider cells were of NiAl, RuAl and TiN, the searches were in those, ZrN and TaN, and neither had a silicide or an antisite. An added guest in a conducting compound has many forms. Too few measurements could be compared to pass or fail our changes to cohesion in conducting compounds. r²SCAN had the right sign for 0 of 2 guests that mechanical tests find to strengthen NiAl's boundaries, or for 2 of 2 with the guest left where the cut finds it. No other compound was checked."], "members": [{"member": "Σ3 (112)[1-10] symmetric tilt boundary", "r²SCAN": -0.99, "PBEsol": -0.92, "RPBE": -1.14}, {"member": "Σ5 (310)[001] symmetric tilt boundary", "r²SCAN": -0.57, "PBEsol": -0.48, "RPBE": -0.64}, {"member": "Σ3 (111)[1-10] symmetric tilt boundary", "note": "So its faces are metastable, and the value of a guest that disturbs them is unsure by up to about 0.3 eV.", "r²SCAN": -0.39, "PBEsol": -0.46, "RPBE": -0.44}], "agreement": {"margin": 0.05, "all methods": {"on_each_member's_sign": {"agree": 3, "disagree": 0}, "on_each_pair's_order": {"agree": 2, "disagree": 0, "too_close_to_tell": 1}}, "PBEsol against r²SCAN": {"on_each_member's_sign": {"agree": 3, "disagree": 0}, "on_each_pair's_order": {"agree": 2, "disagree": 0, "too_close_to_tell": 1}, "mean_difference": 0.03, "mean_absolute_difference_as_percent_of_the_mean_size": 11.8, "mean_absolute_difference_in_changes_between_members_as_percent_of_their_mean_size": 26.7}, "RPBE against r²SCAN": {"on_each_member's_sign": {"agree": 3, "disagree": 0}, "on_each_pair's_order": {"agree": 3, "disagree": 0}, "mean_difference": -0.09, "mean_absolute_difference_as_percent_of_the_mean_size": 13.8, "mean_absolute_difference_in_changes_between_members_as_percent_of_their_mean_size": 16.7}}}]}